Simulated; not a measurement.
{"material": "amorphous Co₈₄B₁₆", "nominal_atomic_percent": {"B": 16.0, "Co": 84.0}, "how_its_cells_were_made": "The learned potential PET-OMat-S 1.0 cooled 4 melts of about 100 atoms (starting temperature 2400 to 2600 K) at 67 to 71 K/ps, with its pressure corrected to DFT's, to 45% of their starting temperature, and then to 300 K in a few ps. VASP, in r²SCAN at one k-point, with collinear spin from a ferromagnetic start, then relaxed each glass's atoms and volume at 0 K. So fast a quench leaves more disorder than a real glass has, and the composition may really crystallise or unmix.", "cell": "Number 1 of 4. One cell's values scatter about the glass's.", "atoms_in_the_cell": {"B": 16, "Co": 84}, "structure": {"method": "A learned potential's quench, relaxed in r²SCAN by VASP.", "cubic_cell_side_angstrom": 10.014, "positions_angstrom": {"B": [[9.05, 3.41, 3.59], [5.15, 6.19, 4.73], [2.44, 3.37, 5.25], [3.77, 9.31, 3.7], [7.78, 1.22, 0.64], [1.6, 1.08, 2.2], [5.14, 7.75, 1.09], [1.73, 4.3, 0.65], [4.0, 1.01, 0.03], [8.46, 1.33, 7.45], [9.0, 8.88, 1.14], [5.86, 9.27, 6.28], [2.56, 8.31, 9.76], [8.93, 4.32, 8.44], [2.52, 6.58, 2.4], [5.74, 2.68, 7.48]], "Co": [[8.24, 5.04, 2.46], [1.0, 4.06, 8.69], [4.83, 2.74, 9.45], [9.64, 4.62, 0.42], [2.18, 7.06, 8.16], [8.9, 2.71, 1.71], [3.13, 4.77, 2.0], [9.77, 0.66, 0.94], [1.02, 6.82, 5.95], [7.59, 5.64, 7.57], [9.96, 8.65, 4.64], [7.08, 6.64, 4.33], [8.33, 1.84, 5.18], [7.65, 3.25, 7.18], [2.53, 2.22, 8.72], [5.23, 4.94, 0.9], [5.94, 7.01, 9.21], [7.13, 2.61, 3.19], [2.2, 1.65, 6.43], [3.05, 8.43, 1.78], [2.02, 0.31, 4.19], [5.8, 1.03, 1.22], [1.48, 6.29, 0.51], [3.23, 2.63, 1.0], [8.55, 9.95, 9.09], [4.45, 6.68, 2.89], [4.94, 8.2, 4.83], [2.05, 4.77, 6.67], [0.2, 0.57, 5.98], [4.01, 4.44, 4.5], [7.91, 0.28, 2.57], [1.0, 2.5, 0.71], [4.05, 0.16, 5.83], [9.96, 6.3, 8.49], [4.53, 0.94, 7.96], [9.0, 6.93, 0.76], [0.01, 2.65, 7.12], [3.76, 6.7, 0.19], [0.54, 8.54, 9.78], [8.66, 7.16, 6.11], [4.44, 9.15, 9.84], [2.14, 8.88, 6.09], [9.97, 1.43, 3.46], [6.69, 6.65, 1.71], [3.83, 2.01, 4.65], [5.8, 0.78, 3.97], [7.53, 5.3, 9.92], [4.82, 2.94, 2.69], [5.59, 8.92, 2.62], [6.3, 7.31, 6.64], [3.21, 4.53, 9.28], [4.27, 5.95, 7.83], [7.86, 4.32, 4.97], [5.84, 4.48, 8.54], [0.52, 6.88, 2.6], [0.23, 8.61, 7.47], [9.6, 4.93, 6.6], [9.51, 5.84, 4.34], [2.17, 0.27, 0.46], [2.5, 9.71, 8.18], [2.35, 7.84, 4.0], [8.15, 7.71, 8.63], [0.72, 9.19, 2.41], [6.01, 4.83, 3.25], [3.68, 0.75, 2.37], [3.96, 3.38, 6.95], [7.28, 9.05, 4.67], [3.45, 6.58, 5.81], [4.28, 8.32, 7.47], [2.2, 2.78, 3.24], [0.57, 0.91, 8.58], [0.61, 4.38, 2.49], [6.78, 1.55, 8.9], [6.78, 3.19, 0.84], [6.5, 1.08, 6.48], [0.45, 3.41, 4.96], [7.0, 8.86, 0.64], [1.92, 5.34, 4.2], [5.78, 4.96, 6.17], [8.4, 7.9, 2.89], [5.89, 2.91, 5.19], [6.33, 9.3, 8.28], [8.2, 9.42, 6.71], [8.9, 2.52, 9.32]]}}, "density": {"method": "The volume that VASP's r²SCAN gave after the learned potential's quench.", "known_error": "Against 31 measured amorphous metals it was 3% high on average, and its root-mean-square error in a change was 9%.", "g_per_cm3": 8.47}}